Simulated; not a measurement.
{"formula": "CsTl2AcBr6", "space_group": "R3", "property": "band gap", "method": {"name": "HSE06, without phonons or spin–orbit coupling, but for the values that name the coupling", "program": "dft", "known_error": "In our tests on ten halides of Tl or Pb, HSE06 without spin–orbit coupling missed the measured gap by 0.3 eV on average, either way."}, "notes": ["HSE06's band edges were sought on its k-mesh, at points where the ground state's bands lie at or near their edges, and where its own levels pointed to a narrower gap. So a place that symmetry doesn't fix is usually taken from those bands, and is only rough.", "The change that spin–orbit coupling makes to the gap is from HSE06 made self-consistent with it.", "In our tests on five halides of Tl or Pb, HSE06's gap with the coupling was 0.4 to 1.0 eV narrower than the measured one.", "Coordinates of k are in the reciprocal axes of the conventional cell."], "caution": "The crystal's structure or ground state is in some doubt; see the notes after the results.", "structure": {"cell": {"a": 8.459, "c": 20.473}, "sites": [["Cs", "3a", 0, 0, 0], ["Tl", "3a", 0, 0, 0.219], ["Tl", "3a", 0, 0, 0.7399], ["Ac", "3a", 0, 0, 0.5266], ["Br", "9b", 0.0429, 0.7071, 0.1211], ["Br", "9b", 0.0882, 0.3758, 0.292]], "relaxed_in": "r²SCAN+rVV10", "starting_structure": "a calculated one from the Alexandria database"}, "values": {"band_gap_eV": 4.6, "gap_type": "indirect", "valence_top_at": "Γ", "conduction_bottom_at": "near k = (0.47, −0.32, 0.85)", "least_direct_gap_eV": 4.87, "least_direct_gap_at": "near k = (0.07, 0.02, 0)", "band_gap_with_spin_orbit_eV": 4.15, "least_direct_gap_with_spin_orbit_eV": 4.25}, "ground_state": {"method": "r²SCAN+rVV10", "program": "dft", "energy_above_hull_meV_per_atom": 90, "band_gap_eV": 4.13, "band_gap_with_spin_orbit_eV": 3.66, "magnetic_order": "none"}, "notes_on_the_results": {"notes": ["The remaining notes are on the crystal's structure and ground state.", "The crystal's relaxation moved far from the starting structure."]}, "run_times": {"this_property": ["HSE06 single point with band energies, 2 runs (10 atoms): 29 s (2×2×2 k-mesh, bands at 4 k-points) and 57 s (16 k-points, bands at 5 k-points) on 16 vCPUs (Intel Xeon).", "HSE06+SOC single point with band energies (10 atoms, 2×2×2 k-mesh, bands at 4 k-points): 6.1 min on 32 vCPUs (Intel Xeon).", "Together these used 3.6 vCPU-hours."]}}